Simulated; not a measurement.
{"formula": "Li3CeU2Se6", "space_group": "C2/m", "property": "band gap", "method": {"name": "HSE06, without phonons or spin–orbit coupling", "program": "dft", "known_error": "We have no test on such magnets, and in our tests on four magnetic dioxides of actinides HSE06 missed the measured gap by 0.3 eV on average."}, "notes": ["Whether the gap is direct is judged in the zone of the magnetic cell, which is twice as large as the crystal's primitive cell and folds its bands.", "HSE06 with spin–orbit coupling isn't set up here for magnets.", "Spin–orbit coupling, which is left out, splits a partly filled f shell, and may change this gap markedly.", "The remaining notes are on the crystal's structure and ground state.", "r²SCAN leaves the 4f electron of trivalent Ce at the Fermi level, which can make an insulator a metal. A partly filled 4f shell has several states in r²SCAN, and a calculation can end in one that is up to 0.1 eV per atom above the lowest.", "A partly filled 5f shell has several states in r²SCAN, and a calculation can end in one that is up to 0.1 eV per atom above the lowest, with another gap and another ranking of the magnetic orders.", "The ground state's moments on uranium are the spins alone, without the orbital moments that spin–orbit coupling brings. The real moments on uranium, and their order, may be quite different, or they may vanish.", "r²SCAN puts the filled 5f levels of uranium too high and the empty ones too low, so the real gap may be much wider than r²SCAN's.", "r²SCAN can choose the wrong magnetic order, or give one to a crystal that really has none."], "caution": "Some of these results are doubtful; see the notes after them.", "values": {"band_gap_eV": 0.8, "gap_type": "indirect", "least_direct_gap_eV": 0.86, "band_gap_with_spin_orbit_eV": null}, "structure": {"cell": {"a": 7.251, "b": 12.567, "c": 6.987, "beta": 110.19}, "sites": [["Li", "2a", 0, 0, 0], ["Li", "4g", 0, 0.3313, 0], ["Ce", "2d", 0, 0.5, 0.5], ["U", "4h", 0, 0.1665, 0.5], ["Se", "4i", 0.2487, 0, 0.7595], ["Se", "8j", 0.2454, 0.1688, 0.2416]], "relaxed_in": "r²SCAN", "starting_structure": "a calculated one from the Alexandria database"}, "ground_state": {"method": "r²SCAN", "program": "dft", "energy_above_hull_meV_per_atom": 16, "band_gap_eV": 0.22, "magnetic_order": "antiferromagnetic"}, "notes_on_the_results": {"notes": ["HSE06's state is the lower of two that were found with the d or f orbitals filled differently, by 6 meV per atom."]}, "run_times": {"this_property": ["HSE06 single point with band energies, 3 runs (24 atoms, 12 k-points, spin-polarised): from 27 min to 1.7 h (both of those: bands at 5 k-points) on 16 vCPUs, summing to 2.6 h.", "PBEsol+U single point, 2 runs (24 atoms, 9 k-points, spin-polarised): 66 s to 20 min each on 4 vCPUs (Intel Xeon).", "PBEsol+U search for the lowest filling of the orbitals (24 atoms, 9 k-points, spin-polarised, light settings): 13 min on 4 vCPUs (Intel Xeon).", "Together these used 45 vCPU-hours."]}}